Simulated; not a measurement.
{"material": "amorphous SiO₂/largely crystalline HfO₂ with an oxide layer of Pr, at 3.6×10¹⁴ cations/cm²", "family": "thinner and thicker dipole layers between amorphous silica and largely crystalline hafnia", "design": {"dopant": "Pr", "codopant": null, "share": 50, "cations": 4}, "added_cations_1e14_per_cm2": {"Pr": 3.63}, "method": "Learned potentials made this structure. NEP89 quenched the two films, and PET-MAD relaxed them, and then, with every mass set to 25 u, melted the middle of the stack at 5000 K, held it at 3200 K for 4.5 ps, cooled it to 1400 K in 9 ps and then to 100 K, and relaxed it. r²SCAN in our DFT code at 500 eV (PAW, Γ point, dipole correction) then relaxed it for up to 12 steps, towards 0.12 eV/Å. Atoms tagged 0 stayed where the potentials put them, and those tagged 2 moved as one body. The undoped stacks' and crystalline oxides' values were calculated beforehand in our DFT code, with the same PAW files. A threshold shift is the vacuum step of a blank, which is the same stack with a layer of HfO₂, less this stack's. The learned potential is poor for open 4f shells, so it melted La in place of Pr, and only the DFT relaxation tells the two apart. There Pr is trivalent, with its 4f electrons held in the core, so their levels are left out of the gap. The blank's layer has as many cations as this one. What HSE06 adds to the blank is taken from a blank with eight. No cell was tested for whether bonds still join the silica to the hafnia.", "check_against_measurements": "At this dose the method failed its check. With La, Al and Y, mean shifts from the blank were 0.165 V off, where predicting no shift gives 0.166, though the three came out in the measured order. From the stack with no layer, which wasn't the check's zero, they were 0.05 V off. The measured values were interpolated or scaled from other doses, and the other elements and quantities are unchecked at this one. No measured shift was compared for Pr.", "limits": "There is no silicon channel, gate metal or fixed charge, and the layer was put at the interface by hand. The potentials have no explicit long-range electrostatics. PET-MAD's energies favour large dipoles more than r²SCAN's do, so it probably exaggerates differences between layers. The slab's free faces can set its gap. The melt's height is fixed by an assumed volume for each oxide, which the added thickness mostly repeats.", "note": "This is one small glass. Its step scatters from glass to glass by 0.6 to 1.2 V, depending on the layer, so only the mean of many is a prediction. A state's shares are as our DFT code divides it among the atoms, and another division would give other shares.", "caution": "Some of these results are doubtful; see the notes after them.", "zero_of_the_shifts": "The blank only adds HfO₂ to HfO₂, which should shift nothing, yet its vacuum step lies 0.21 ± 0.05 V from that of the stack with no layer, for an unknown cause. So the zero of these shifts is unsure by about that much, and those from the blank were mostly more negative than the measured ones.", "threshold_shift_of_all_cells_V": {"mean": -0.309, "standard_error": 0.072, "cells": 127, "mean_from_the_stack_with_no_layer": -0.095}, "r2SCAN": {"vacuum_step_hafnia_less_silica_eV": -1.777, "slab_gap_eV": 4.553, "highest_filled_state_shares": {"O": 0.96, "Si": 0.03, "Hf": 0.0, "Pr": 0.01}, "lowest_empty_state_shares": {"O": 0.4, "Si": 0.0, "Hf": 0.6, "Pr": 0.0}, "threshold_shift_V": 0.403, "largest_force_left_eV_per_angstrom": 0.031, "dopants": {"Pr": {"effective_coordination_number": 5.77, "oxygen_bond_angstrom": 2.468, "share_of_its_oxygens_on_Si": 0.41, "share_of_its_oxygens_on_Hf": 0.73}}, "Si_O_Si_bridges": 45, "oxygens_on_one_Si": 7, "O_O_bonds": 0}, "structure_from_the_learned_potentials": {"cell_angstrom": [10.5, 10.5, 28.0], "elements": "O O O O Si O Si O O O O O Si O O Si Si Si O Si Si O O O Si O Si O O Si O O O Si O O O O O Si Si O O Si O O O O O Si Si O O O O O O Si Si O Si O O O Si Si O O Si O O Si O Hf Hf O O O O O O O O O O O O Hf O O Hf Hf O O O Hf Hf O O Hf O Hf Hf O Hf Hf Hf Hf O O Hf O Hf O O O O O O O O O O Hf O O O O Hf Hf Hf Hf O O O O Hf O Hf O O Hf O O O O Pr Pr Pr Pr O O O O", "tags": "0100111100100001010001101111000100100000111011001000101111110001101011012121122222111221122212221112111211211122221211112111212221121222222121111111111111", "positions_angstrom": [[7.958, 3.794, 7.807], [6.257, 8.505, 10.13], [5.118, 6.359, 5.506], [9.864, 5.05, 6.256], [2.881, 9.678, 9.746], [0.863, 2.889, 9.997], [3.466, 4.238, 11.022], [5.562, 7.833, 12.652], [9.252, 0.925, 7.958], [0.346, 1.408, 5.825], [3.905, 5.827, 11.107], [6.62, 9.999, 7.82], [1.799, 3.466, 8.769], [5.679, 4.941, 7.595], [5.818, 0.955, 5.647], [1.328, 8.324, 11.998], [1.825, 1.175, 6.502], [6.478, 8.725, 11.699], [1.164, 7.209, 6.713], [4.845, 2.131, 6.198], [5.746, 4.946, 5.963], [6.408, 3.671, 9.867], [8.662, 0.665, 12.821], [1.703, 10.051, 6.508], [0.994, 1.387, 10.635], [4.155, 5.639, 13.823], [8.943, 7.311, 12.366], [6.458, 4.913, 12.226], [5.318, 7.782, 7.836], [0.31, 5.913, 7.287], [3.46, 8.271, 6.161], [4.552, 3.212, 11.647], [8.858, 8.914, 8.987], [5.643, 9.071, 8.769], [2.753, 8.848, 11.127], [2.117, 8.838, 8.587], [7.311, 4.863, 5.498], [4.976, 3.59, 5.446], [1.847, 2.175, 7.79], [2.095, 8.552, 6.988], [9.672, 7.577, 9.638], [6.933, 2.331, 12.08], [7.764, 0.58, 10.205], [9.296, 1.217, 6.328], [8.215, 6.484, 13.535], [3.183, 3.848, 9.496], [4.357, 10.012, 9.087], [9.771, 6.56, 8.313], [8.929, 6.703, 10.819], [6.4, 3.652, 8.279], [5.002, 7.804, 6.236], [8.697, 2.614, 5.752], [0.492, 8.077, 10.51], [8.28, 0.032, 5.779], [10.286, 0.394, 10.248], [6.168, 10.316, 12.123], [2.399, 4.449, 12.302], [9.015, 0.038, 9.299], [7.471, 0.834, 11.786], [2.234, 7.173, 12.913], [6.719, 10.214, 6.183], [3.318, 1.574, 5.925], [5.481, 2.404, 7.708], [1.142, 1.558, 12.241], [1.626, 0.665, 13.524], [8.514, 4.124, 6.31], [2.323, 0.675, 10.042], [6.064, 8.851, 5.558], [6.149, 3.58, 11.447], [8.038, 8.647, 12.093], [1.253, 4.799, 8.02], [3.186, 5.941, 12.583], [6.246, 2.454, 20.73], [8.923, 9.624, 18.389], [7.711, 2.452, 22.123], [4.774, 5.805, 16.966], [10.214, 4.181, 18.874], [0.993, 5.954, 20.733], [0.993, 9.459, 20.73], [0.996, 2.458, 20.74], [8.969, 9.468, 20.532], [3.757, 7.708, 22.489], [10.25, 0.744, 18.831], [0.659, 0.998, 14.793], [10.074, 2.528, 16.789], [6.563, 4.2, 22.552], [3.72, 9.469, 20.534], [0.926, 0.709, 16.902], [4.635, 9.511, 16.845], [3.755, 4.206, 22.5], [5.133, 7.703, 21.023], [7.716, 5.951, 22.122], [4.829, 2.542, 16.809], [1.318, 7.707, 22.542], [8.971, 2.455, 20.541], [5.127, 0.705, 21.022], [6.217, 4.201, 17.167], [5.816, 7.67, 15.15], [7.353, 6.278, 17.323], [10.377, 0.707, 21.025], [4.901, 0.827, 18.868], [5.909, 7.644, 17.084], [3.214, 9.261, 18.216], [6.568, 7.702, 22.548], [3.544, 5.874, 18.492], [6.188, 0.631, 17.29], [7.716, 9.456, 22.119], [3.526, 2.383, 18.384], [9.623, 10.161, 16.572], [2.382, 0.622, 18.446], [2.465, 5.954, 22.119], [6.243, 9.454, 20.733], [2.464, 2.456, 22.127], [9.003, 4.206, 22.496], [2.365, 4.22, 18.489], [1.311, 0.704, 22.551], [2.192, 2.434, 16.667], [6.204, 4.478, 15.157], [2.347, 7.355, 17.876], [7.723, 4.187, 18.573], [9.002, 0.704, 22.497], [9.756, 7.764, 18.811], [4.92, 4.116, 18.898], [9.004, 5.881, 18.388], [6.56, 0.705, 22.548], [1.483, 9.59, 13.128], [3.753, 0.707, 22.496], [1.315, 4.208, 22.554], [10.38, 7.707, 21.02], [8.784, 2.461, 18.416], [6.271, 6.049, 13.855], [10.379, 4.204, 21.028], [6.446, 0.356, 15.267], [8.97, 5.957, 20.536], [9.007, 7.708, 22.489], [3.723, 5.952, 20.536], [2.464, 9.459, 22.117], [3.72, 2.459, 20.541], [5.128, 4.201, 21.027], [1.996, 5.03, 15.645], [6.244, 5.95, 20.737], [0.922, 4.083, 17.074], [4.757, 7.705, 18.869], [7.376, 2.374, 16.848], [7.145, 9.168, 17.559], [10.422, 7.717, 12.903], [3.65, 3.426, 14.775], [8.676, 1.268, 14.917], [1.16, 7.286, 15.627], [4.81, 9.677, 14.241], [10.258, 5.808, 16.798], [3.161, 1.051, 13.974], [7.676, 0.768, 18.719], [1.872, 9.446, 16.562]]}, "structure_after_r2SCAN": {"cell_angstrom": [10.5, 10.5, 28.0], "elements": "O O O O Si O Si O O O O O Si O O Si Si Si O Si Si O O O Si O Si O O Si O O O Si O O O O O Si Si O O Si O O O O O Si Si O O O O O O Si Si O Si O O O Si Si O O Si O O Si O Hf Hf O O O O O O O O O O O O Hf O O Hf Hf O O O Hf Hf O O Hf O Hf Hf O Hf Hf Hf Hf O O Hf O Hf O O O O O O O O O O Hf O O O O Hf Hf Hf Hf O O O O Hf O Hf O O Hf O O O O Pr Pr Pr Pr O O O O", "tags": "0100111100100001010001101111000100100000111011001000101111110001101011012121122222111221122212221112111211211122221211112111212221121222222121111111111111", "positions_angstrom": [[7.958, 3.794, 7.807], [6.322, 8.492, 10.078], [5.118, 6.359, 5.506], [9.864, 5.05, 6.256], [2.871, 9.711, 9.723], [0.802, 2.91, 9.941], [3.444, 4.283, 10.993], [5.468, 7.861, 12.516], [9.252, 0.925, 7.958], [0.346, 1.408, 5.825], [3.832, 5.887, 11.013], [6.62, 9.999, 7.82], [1.799, 3.466, 8.769], [5.679, 4.941, 7.595], [5.818, 0.955, 5.647], [1.274, 8.379, 11.946], [1.825, 1.175, 6.502], [6.464, 8.737, 11.644], [1.164, 7.209, 6.713], [4.845, 2.131, 6.198], [5.746, 4.946, 5.963], [6.369, 3.636, 9.86], [8.664, 0.669, 12.672], [1.703, 10.051, 6.508], [0.957, 1.406, 10.559], [4.101, 5.696, 13.706], [8.898, 7.296, 12.354], [6.464, 4.99, 12.118], [5.318, 7.782, 7.836], [0.31, 5.913, 7.287], [3.46, 8.271, 6.161], [4.524, 3.298, 11.699], [8.858, 8.914, 8.987], [5.643, 9.071, 8.769], [2.719, 8.91, 11.118], [2.117, 8.838, 8.587], [7.311, 4.863, 5.498], [4.976, 3.59, 5.446], [1.847, 2.175, 7.79], [2.095, 8.552, 6.988], [9.648, 7.574, 9.627], [6.888, 2.351, 12.082], [7.728, 0.626, 10.126], [9.296, 1.217, 6.328], [8.185, 6.472, 13.53], [3.189, 3.804, 9.496], [4.357, 10.012, 9.087], [9.771, 6.56, 8.313], [8.911, 6.701, 10.81], [6.4, 3.652, 8.279], [5.002, 7.804, 6.236], [8.697, 2.614, 5.752], [0.469, 8.079, 10.492], [8.28, 0.032, 5.779], [10.274, 0.37, 10.223], [6.14, 10.334, 12.022], [2.339, 4.515, 12.232], [8.996, 0.036, 9.28], [7.437, 0.867, 11.704], [2.185, 7.244, 12.864], [6.719, 10.214, 6.183], [3.318, 1.574, 5.925], [5.481, 2.404, 7.708], [1.111, 1.633, 12.145], [1.51, 0.725, 13.428], [8.514, 4.124, 6.31], [2.302, 0.708, 9.981], [6.064, 8.851, 5.558], [6.13, 3.615, 11.438], [7.999, 8.634, 12.103], [1.253, 4.799, 8.02], [3.125, 6.015, 12.492], [5.995, 2.548, 20.467], [8.692, 9.713, 18.134], [7.46, 2.546, 21.86], [4.57, 5.886, 16.716], [9.997, 4.27, 18.607], [0.742, 6.049, 20.47], [0.742, 9.553, 20.467], [0.745, 2.552, 20.477], [8.718, 9.562, 20.269], [3.506, 7.802, 22.226], [10.024, 0.839, 18.577], [0.482, 1.099, 14.617], [9.842, 2.634, 16.52], [6.312, 4.294, 22.289], [3.469, 9.563, 20.27], [0.712, 0.789, 16.681], [4.405, 9.585, 16.563], [3.504, 4.3, 22.236], [4.882, 7.797, 20.76], [7.464, 6.045, 21.858], [4.606, 2.647, 16.568], [1.067, 7.801, 22.279], [8.72, 2.549, 20.278], [4.876, 0.799, 20.759], [6.01, 4.287, 16.968], [5.692, 7.758, 14.959], [7.141, 6.368, 17.097], [10.126, 0.802, 20.762], [4.671, 0.918, 18.606], [5.699, 7.727, 16.876], [2.981, 9.336, 17.937], [6.317, 7.796, 22.285], [3.312, 5.964, 18.224], [5.981, 0.712, 17.059], [7.465, 9.55, 21.856], [3.294, 2.471, 18.128], [9.362, 10.286, 16.324], [2.166, 0.696, 18.195], [2.214, 6.049, 21.856], [5.992, 9.548, 20.47], [2.213, 2.55, 21.864], [8.752, 4.3, 22.233], [2.137, 4.322, 18.216], [1.06, 0.799, 22.288], [1.965, 2.516, 16.441], [6.077, 4.503, 14.967], [2.12, 7.426, 17.605], [7.512, 4.281, 18.347], [8.751, 0.798, 22.234], [9.526, 7.856, 18.558], [4.685, 4.206, 18.652], [8.801, 5.973, 18.124], [6.309, 0.799, 22.285], [1.36, 9.645, 13.056], [3.502, 0.802, 22.232], [1.064, 4.303, 22.291], [10.129, 7.802, 20.757], [8.567, 2.553, 18.166], [6.196, 6.104, 13.756], [10.128, 4.298, 20.765], [6.302, 0.448, 15.05], [8.719, 6.051, 20.273], [8.756, 7.803, 22.226], [3.472, 6.046, 20.273], [2.213, 9.553, 21.854], [3.469, 2.554, 20.278], [4.876, 4.295, 20.764], [1.795, 5.094, 15.369], [5.993, 6.044, 20.474], [0.703, 4.175, 16.796], [4.505, 7.8, 18.618], [7.151, 2.458, 16.64], [6.915, 9.251, 17.35], [10.376, 7.716, 12.897], [3.473, 3.501, 14.585], [8.492, 1.393, 14.75], [0.911, 7.35, 15.322], [4.693, 9.739, 14.028], [10.029, 5.892, 16.524], [3.039, 1.091, 13.887], [7.455, 0.854, 18.488], [1.609, 9.512, 16.327]]}, "notes_on_the_results": {"known_limit": "Where our DFT code holds a lanthanide's 4f shell in the core, it uses pslibrary's PAW files with an added f projector. That projector was set by agreement with VASP, so a repeat in VASP isn't wholly independent. "}, "run_times": ["melt and quench of 2 cells with the learned potential PET-MAD, 64 runs (154 atoms): 2,975 to 7,373 s each on 4 vCPUs (AMD EPYC, Intel Xeon).", "r²SCAN relaxation in our DFT code, 128 runs (154 atoms): 126 to 710 s each on 16 vCPUs (AMD EPYC, Intel Xeon).", "HSE06 single point in our DFT code, 4 runs (154 atoms): 412 to 942 s each on 16 vCPUs (AMD EPYC, Intel Xeon)."]}